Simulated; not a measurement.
{"formula": "Ba3Al2", "space_group": "Cmmm", "property": "magnetic ground state among collinear orders", "method": {"name": "r²SCAN", "program": "dft", "known_error": "On metals with no moment on V to Ni or in an f shell in our tests, it told rightly whether a magnet has a net moment or is an antiferromagnet in 4 of 7, gave moments to 7 of 18 that have no magnetic order, and made weak magnets' moments several times too large. Its competing phases and elements may have used any of our builds. Put on one zero, their energies agreed within 0.13 meV per atom in nine of ten, but about one magnetic run in fifty ended in another state."}, "caution": "Some of these results are doubtful; see the notes after them.", "values": {"magnetic_order": "ferromagnetic", "kind_of_order_is_decided_in_this_method": false, "net_moment_μB_per_formula_unit": 0.22, "magnetisation_T": 0.012, "spin_polarisation_at_fermi_level_percent": -12, "list_of_orders": [{"order": "parallel spins", "energy_meV_per_magnetic_atom": 0}, {"order": "no moments", "energy_meV_per_magnetic_atom": 12.7}]}, "structure": {"cell": {"a": 4.683, "b": 17.449, "c": 5.335}, "sites": [["Ba", "2a", 0, 0, 0], ["Ba", "4j", 0, 0.3503, 0.5], ["Al", "4i", 0, 0.2136, 0]], "relaxed_in": "r²SCAN", "starting_structure": "a calculated one from the Alexandria database"}, "ground_state": {"method": "r²SCAN", "program": "dft", "energy_above_hull_meV_per_atom": null}, "notes_on_the_results": {"notes": ["By their coarse meshes of k-points, the list's energies can be several meV off.", "The polarisation is averaged over about 0.1 eV, and is negative since it favours the minority spin.", "The magnetic order is undecided, since no order with opposed spins was tried. The values are for parallel spins. The moment lies between the atoms. DFT often gives a metal weak moments that the real one lacks, so this one's may not be real.", "This is the lowest state found from two collinear starts. The list's distances and energies, per Ba, are from rougher runs with fewer k-points, on the structure relaxed from parallel spins. With the two compared states relaxed and with the full k-points, the best other state lies 13.1 meV per Ba higher."]}}